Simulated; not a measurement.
{"formula": "Bi2O2S", "space_group": "P-3m1", "property": "electronic permittivity and Born charges", "method": {"name": "HSE06 perturbation theory, with the ions held, on the structure from r²SCAN", "program": "dft", "known_error": "In our tests of HSE06 on 19 crystals without moments, the electronic permittivity was typically 2% from the measured one, and at worst 35% too low."}, "notes": ["The indices and the reflectance, at normal incidence, hold well below the gap and above the vibrations, and the polarisability is by Clausius and Mossotti's relation. A single permittivity is a mean over directions, and the single index and the reflectance follow from the mean electronic permittivity. The principal indices are listed lowest first, and the birefringence is their spread.", "Tensors have x along a and y in the plane of a and b, and a Born tensor is that of the atom at its site's listed position, with a row for each direction of the field.", "The structure's stability wasn't tested in HSE06.", "The values leave out spin–orbit coupling.", "The remaining notes are on the crystal's structure and ground state.", "Without spin–orbit coupling, the gap in r²SCAN of a compound of Pb, Bi or Po can be far wider than the real one, as it is in PbTe and Bi₂Te₃.", "With spin–orbit coupling a gap in r²SCAN is usually too narrow, so it needn't be nearer the real one than the gap without."], "caution": "The crystal's structure or ground state is in some doubt; see the notes after the results.", "values": {"electronic_permittivity": 8.89, "refractive_index": 2.98, "principal_refractive_indices": [2.972, 2.972, 3.001], "birefringence": 0.029, "reflectance_below_the_gap": 0.248, "electronic_polarisability_Å3_per_formula_unit": 16.0, "electronic_permittivity_tensor": [[8.83, 0, 0], [0, 8.83, 0], [0, 0, 9.01]], "born_charges_e": [{"site": "Bi", "mean": 5.5, "tensor": [[5.19, 0, 0], [0, 5.19, 0], [0, 0, 6.13]]}, {"site": "O", "mean": -3.81, "tensor": [[-3.55, 0, 0], [0, -3.55, 0], [0, 0, -4.33]]}, {"site": "S", "mean": -3.38, "tensor": [[-3.28, 0, 0], [0, -3.28, 0], [0, 0, -3.59]]}]}, "structure": {"cell": {"a": 3.964, "c": 6.794}, "sites": [["Bi", "2d", "1/3", "2/3", 0.2788], ["O", "2d", "1/3", "2/3", 0.6205], ["S", "1a", 0, 0, 0]], "relaxed_in": "r²SCAN", "starting_structure": "a calculated one from the Open Quantum Materials Database"}, "ground_state": {"method": "r²SCAN", "program": "dft", "energy_above_hull_meV_per_atom": 40, "magnetic_order": "none"}, "notes_on_the_results": {"notes": ["The remaining notes are on the crystal's structure and ground state.", "The crystal lies 40 meV per atom above another structure of this formula, one from the Materials Project in space group Pnnm."]}, "run_times": {"this_property": ["HSE06 single point (5 atoms, 75 k-points): 5 s on 16 vCPUs (AMD EPYC).", "HSE06 DFPT permittivity and Born charges with their ground state (5 atoms, 75 k-points, further k-points of its own for the field's response): 43 s on 16 vCPUs (AMD EPYC).", "Together these used 13 vCPU-minutes."]}}